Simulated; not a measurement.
{"formula": "Ta5Nb6Pd", "space_group": "Immm", "property": "relaxed structure and formation energy", "method": {"name": "r²SCAN", "program": "dft", "known_error": "On alloys and other crystals with few anions or none in our tests, it missed measured formation enthalpies by 0.05 eV per atom and volumes by 1.5% on average. Its competing phases and elements may have used any of our builds. Put on one zero, their energies agreed within 0.13 meV per atom in nine of ten, but about one magnetic run in fifty ended in another state."}, "notes": ["A learned potential took the relaxation's first steps, and DFT finished it. No distortion of lower symmetry was looked for, except any that an order of spins or orbitals brings, so the crystal may be unstable against one.", "The values with spin–orbit coupling rest on a further run, with no atom moved. All the others leave it out.", "The hull is built from a list of measured and predicted phases of these elements, in the same method. Most of those were relaxed by a learned potential and then loosely by DFT, which in a few left the potential's cell as it was.", "In our tests the cohesive energies of 22 transition metals missed by 0.4 eV per atom on average, and a compound carries its elements' errors in proportion.", "The states at the Fermi level are averaged over about 0.1 eV.", "A label such as Ta1 counts that element's sites, in the structure's order.", "The formation energy is relative to bcc Ta, bcc Nb and fcc Pd (ferromagnetic in r²SCAN, unlike the real metal; the moments lower that metal by about 10 meV per Pd atom).", "Our list of phases has no other structure of this formula, so none was compared."], "structure": {"cell": {"a": 4.71, "b": 6.569, "c": 13.758}, "sites": [["Ta", "2a", 0, 0, 0], ["Ta", "4i", 0, 0, 0.3321], ["Ta", "4j", 0.5, 0, 0.1652], ["Nb", "4h", 0, 0.2511, 0.5], ["Nb", "8l", 0, 0.2484, 0.1673], ["Pd", "2d", 0.5, 0, 0.5]], "relaxed_in": "r²SCAN", "before_relaxation": {"source": "a calculated one from the Alexandria database", "space_group": "Immm", "cell": {"a": 4.718, "b": 6.611, "c": 13.855}, "sites": [["Ta", "2a", 0, 0, 0], ["Ta", "4i", 0, 0, 0.3326], ["Ta", "4j", 0.5, 0, 0.1655], ["Nb", "4h", 0, 0.2525, 0.5], ["Nb", "8l", 0, 0.248, 0.1675], ["Pd", "2d", 0.5, 0, 0.5]]}}, "values": {"formation_energy_eV_per_atom": -0.047, "energy_above_hull_meV_per_atom": 37, "cohesive_energy_eV_per_atom": 6.92, "band_gap_eV": 0.0, "states_at_fermi_level_per_eV_per_atom": 0.97, "unenhanced_sommerfeld_coefficient_mJ_per_K2_per_mol_of_atoms": 2.28, "density_g_per_cm3": 12.24, "volume_Å3_per_atom": 17.74, "magnetic_order": "none", "formation_energy_with_spin_orbit_eV_per_atom": -0.048, "band_gap_with_spin_orbit_eV": 0.0, "states_at_fermi_level_with_spin_orbit_per_eV_per_atom": 0.97, "dimensions_of_bonding": 3, "is_polar": false, "nearest_neighbours_Å": {"Ta–Nb": 2.79, "Nb–Pd": 2.83}, "neighbours": {"Ta1": "8 Nb (4 at 2.82 and 4 at 2.87 Å), 4 Ta at 3.27 Å and 2 Pd at 3.28 Å", "Ta2": "8 Nb (2 at 2.79, 2 at 2.84 and 4 at 2.88 Å), 4 Ta (2 at 3.28 and 2 at 3.29 Å) and 2 Pd at 3.30 Å", "Ta3": "8 Nb (2 at 2.80, 2 at 2.84 and 4 at 2.87 Å) and 6 Ta (2 at 3.27, 2 at 3.28 and 2 at 3.29 Å)", "Nb1": "6 Ta (2 at 2.80, 2 at 2.84 and 2 at 2.87 Å), 2 Pd at 2.88 Å and 6 Nb (1 at 3.27, 4 at 3.29 and 1 at 3.30 Å)", "Nb2": "7 Ta at 2.79 to 2.88 Å, 1 Pd at 2.83 Å and 6 Nb at 3.26 to 3.31 Å", "Pd": "8 Nb (4 at 2.83 and 4 at 2.88 Å) and 6 Ta (2 at 3.28 and 4 at 3.30 Å)"}, "lowest_mixture_of_other_formulas": [{"formula": "Ta4Nb4Pd", "space_group": "I4/mmm", "share_of_atoms": 0.614, "formation_energy_eV_per_atom": -0.109, "structure_is_by_analogy": true}, {"formula": "Nb15Pd", "space_group": "Pm-3m", "share_of_atoms": 0.242, "formation_energy_eV_per_atom": -0.062, "structure_is_from": "our own calculations"}, {"formula": "Ta", "space_group": "P-42_1m", "share_of_atoms": 0.144, "formation_energy_eV_per_atom": -0.01, "lies_below_the_elements_reference": true, "structure_is_from": "the Materials Project"}], "energy_above_that_mixture_meV_per_atom": 37}, "notes_on_the_results": {"notes": ["No lower state came from starting with parallel or opposed spins."]}, "run_times": {"relaxation_and_ground_state": ["The learned potential PET-MAD, first guess at the structure, which DFT may not use (12 atoms): 10 s on 4 vCPUs (AMD EPYC).", "r²SCAN single point, 17 runs (12 atoms): from 13 s (160 k-points, light settings) to 37 s (160 k-points, spin-polarised, light settings) on 4 vCPUs (AMD EPYC), summing to 7.0 min.", "r²SCAN single point, 3 runs: from 10 s (12 atoms, 432 k-points) to 21 s (24 atoms, 80 k-points, spin-polarised, light settings) on 16 vCPUs (AMD EPYC), summing to 52 s.", "r²SCAN relaxation, 2 runs (12 atoms): 14 s (200 k-points, 6 steps) and 14 s (432 k-points, 4 steps) on 16 vCPUs (AMD EPYC).", "r²SCAN single point with band energies (12 atoms, 192 k-points, bands at 175 k-points): 15 s on 16 vCPUs (AMD EPYC).", "r²SCAN single point with density of states (12 atoms, 135 k-points, 1,080-point k-mesh for the density of states): 11 s on 16 vCPUs (AMD EPYC).", "r²SCAN+SOC single point with density of states (12 atoms, 135 k-points, 1,080-point k-mesh for the density of states): 40 s on 16 vCPUs (AMD EPYC).", "Together these used 67 vCPU-minutes."]}}